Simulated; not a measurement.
{"formula": "La2Pt8Si", "space_group": "Amm2", "property": "orbital make-up of the electronic states", "method": {"name": "r²SCAN, with Löwdin's projections of the states", "program": "our DFT code", "known_error": "In our tests on 61 crystals, our DFT code and VASP agreed within 0.05 eV on a centre and 1 point on a share nine times in ten, but another choice of orbitals often changes a share by 10 to 60% of itself, and typically moves a centre by 0.1 eV, or by 0.3 for an early metal's d and 0.7 for a metal's p."}, "notes": ["Our DFT code projects the states on free atoms' orbitals, made orthogonal by Löwdin's method, and our own script averages over energy, so counts and shares are approximate.", "A shell's centre is the mean energy of the middle 80% of its filled states, over all its element's atoms, and its marks are the means around their 10% and 90% points. Its count includes its share of the bonds, so a formally empty shell has one too.", "Energies are from the Fermi level, and states are counted down to −12 eV, or −17 for La 5d and Si 3p. A shell may have gaps between its marks, so its centre is a mean and needn't be a level. Weight in a distant band can pull a mark far out, and the centre too.", "Densities of states are of both spins, and are converged to about 5%, except beside narrow peaks and in dips. Those at the Fermi level are averaged over about 0.1 eV, so beside a steep edge they take in its tail.", "The rest of the states lies in shells that aren't named, such as most elements' outer s, or in no orbital, as between the atoms. Most metals' empty p shells aren't projected on, so their neighbours' counts and shares take in part of that weight.", "The d shell of La is wide enough to take in part of the neighbours' states, so its weight in the filled states and at the Fermi level can be too high.", "The f shell of La is empty in the free atom, so its count is mixed in from other states, and its weight in the filled states and at the Fermi level depends much on the projection.", "These states are calculated without spin–orbit coupling, which would split Pt 5d."], "structure": {"cell": {"a": 4.275, "b": 17.73, "c": 5.445}, "sites": [["La", "4d", 0, 0.1234, 0], ["Pt", "2a", 0, 0, 0.4925], ["Pt", "2b", 0.5, 0, 0.8557], ["Pt", "4d", 0, 0.2009, 0.5022], ["Pt", "4e", 0.5, 0.111, 0.4981], ["Pt", "4e", 0.5, 0.2504, 0.2541], ["Si", "2b", 0.5, 0, 0.2728]], "relaxed_in": "r²SCAN", "starting_structure": "a calculated one, made by putting other elements into a structure from the Materials Project or the Crystallography Open Database and relaxing it with the learned potential PET-OMat"}, "values": {"filled_shells": {"La 5d": {"electrons_per_atom": 2.0, "centre_eV": -3.38, "lower_mark_eV": -6.3, "upper_mark_eV": -0.9}, "La 4f": {"electrons_per_atom": 0.2, "centre_eV": -2.34, "lower_mark_eV": -5.0, "upper_mark_eV": -0.6}, "Pt 5d": {"electrons_per_atom": 9.0, "centre_eV": -3.42, "lower_mark_eV": -5.7, "upper_mark_eV": -1.3}, "Si 3p": {"electrons_per_atom": 2.8, "centre_eV": -4.48, "lower_mark_eV": -6.9, "upper_mark_eV": -1.0}}, "states_at_the_fermi_level_per_eV_per_atom": 0.43, "mean_states_per_eV_per_atom_in_ranges_from_the_fermi_level": {"−1.5 to 0 eV": 0.66, "−0.3 to 0 eV": 0.44, "0 to 0.3 eV": 0.39, "0 to 1.5 eV": 0.43}, "shares_at_the_fermi_level_percent": {"Pt 5d": 58, "La 5d": 13, "Si 3p": 6, "La 4f": 2, "the rest": 21}, "states_at_the_fermi_level_per_eV_per_atom_of_its_element": {"La 5d": 0.31, "La 4f": 0.045, "Pt 5d": 0.34, "Si 3p": 0.27}}, "ground_state": {"method": "r²SCAN", "program": "our DFT code", "energy_above_hull_meV_per_atom": 0, "magnetic_order": "none"}, "notes_on_the_results": {"notes": ["Within 1.5 eV of the Fermi level the density of states, per eV and atom and averaged over about 0.1 eV, is highest (1.13) at the lower end of that range. Within 1.5 eV of the Fermi level it is lowest (0.34) at +0.70 eV."]}, "run_times": {"this_property": ["Our DFT code, r²SCAN single point with density of states (11 atoms, 392 k-points, 2,535-point k-mesh for the density of states): 85 s on 16 vCPUs (AMD EPYC)."]}}